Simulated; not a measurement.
{"formula": "Zr4C2SbP", "space_group": "P-6m2", "property": "plasma frequency and Fermi velocity", "method": {"name": "r²SCAN", "program": "The DFT code and BoltzTraP2 26.3.1", "known_error": "In our tests on 28 metals, its plasma frequencies missed the measured ones by 13% in the median and were mostly too high, most of all in the magnets Fe and FeSn, at 1.7 and 2.6 times the measured."}, "notes": ["BoltzTraP2 interpolated the bands from 300 irreducible k-points. The sums over the Fermi surface are at 300 K, without spin–orbit coupling. The plasma frequency is Drude's, unscreened. All electrons are taken to have one mean free path λ, which isn't calculated. Correlations that make electrons heavier are left out."], "values": {"plasma_frequency_eV": 3.16, "rms_fermi_velocity_1e5_m_per_s": 3.42, "resistivity_times_mean_free_path_1e-16_ohm_m2": 18.7, "lowest_plasma_frequency_eV": 1.25, "highest_plasma_frequency_eV": 3.76, "resistivity_times_mean_free_path_along_best_axis_1e-16_ohm_m2": 13.4, "resistivity_times_mean_free_path_along_worst_axis_1e-16_ohm_m2": 94.5}, "structure": {"cell": {"a": 3.449, "c": 13.128}, "sites": [["Zr", "2g", 0, 0, 0.3648], ["Zr", "2h", "1/3", "2/3", 0.174], ["C", "2i", "2/3", "1/3", 0.2667], ["Sb", "1a", 0, 0, 0], ["P", "1d", "1/3", "2/3", 0.5]], "relaxed_in": "r²SCAN", "starting_structure": "a calculated one from the Open Quantum Materials Database"}, "ground_state": {"method": "r²SCAN", "program": "dft", "energy_above_hull_meV_per_atom": 72, "magnetic_order": "none"}, "notes_on_the_results": {"notes": ["The plasma frequency is 3.76 eV in the ab plane and 1.25 along c, with a root mean square of 3.16. On their own k-mesh, these sums have 0.55 states per eV and atom at the Fermi level.", "The resistivity times λ is 13.4 × 10⁻¹⁶ Ω m² in the ab plane and 94.5 along c, with a harmonic mean of 18.7."]}, "run_times": {"this_property": ["r²SCAN single point with band energies, 2 runs (8 atoms, 432 k-points): 16 s (bands at 72 k-points) and 21 s (bands at 120 k-points) on 4 vCPUs (Intel Xeon).", "r²SCAN single point with band energies, 3 runs (8 atoms, 432 k-points): from 6 s to 13 s (both of those: bands at 320 k-points) on 16 vCPUs, summing to 25 s.", "BoltzTraP2, band interpolation and Boltzmann transport, 3 runs (8 atoms, 7 bands): from 4 s (72 irreducible k-points) to 5 s (300 irreducible k-points) on 4 vCPUs (Intel Xeon), summing to 13 s.", "Together these used 10 vCPU-minutes."]}}